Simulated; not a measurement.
{"material": "amorphous Zr₀.₇Mg₀.₃O₁.₇ on monolayer WS₂", "family": "amorphous insulators on monolayer channels", "design": {"channel": "WS2", "host": "Zr", "guest": "Mg", "share": 0.3, "nitrogen": 0}, "what": "one periodic stack of amorphous Zr₀.₇Mg₀.₃O₁.₇ and monolayer WS₂, with two interfaces", "formula": "Mg13W12Zr30H8O77S24", "method": "A stack is periodic, with one perfect trigonal prismatic sheet of 12 formula units between the two faces of a film of the insulator. The film was melted and quenched alone by the learned potential PET-MAD, with every mass set to 25 u, and four hydrogens on each face, which extra anions balance (two H₂O in an oxide). Restraints kept it within 21 Å, the anions apart, and each hydrogen on an anion near its face. That potential, with D3's dispersion, laid the sheet on the film and set the stack's height. Then r²SCAN+rVV10 relaxed its atoms for up to about eight steps at Γ, and r²SCAN at one other k-point lined up the sheet and the film's middle by the potentials at their atoms. The insulator's edges are medians over 6 cells of the glass alone, which PET-MAD quenched and r²SCAN relaxed. They are from PBE0 with 1/ε∞ of exact exchange, in one snapshot of PET-MAD's zero-point and 300 K vibrations. The sheet is cut from the 2H crystal, as r²SCAN+rVV10 relaxes that. Its edges are the free sheet's in HSE06, each moved as spin–orbit coupling moves r²SCAN's. The code is our DFT code, but for the crystal, the spin–orbit shifts and the glass's ε∞, which are VASP's.", "check_against_measurements": {"summary": "This method failed its check, against 20 barriers for holes by photoemission on MoS₂ and WS₂ of one or more layers. A change of insulator was 1.31 eV off (root mean square), where 0.5 was allowed and predicting no change gives 1.28. The values were 1.0 eV off, and the worst, one each of TiO₂ and ZnO, 2.5 eV. Three changes of channel on silica were 0.95 eV off, against 0.57. Six conduction edges by internal photoemission were from 0.4 eV too low to 1.4 eV too high. These figures are from before hydrogen was tethered to the anions in the melt. The channel's gap, which the barrier for electrons subtracts, is unchecked, as are the density, the permittivity and the bonds.", "properties": {}}, "caveats": ["The barriers rest on the dipoles of the film's faces, which the potential and the assumed amount of hydrogen set, and the standard errors leave that out. The potential feels no long-range field, and nothing keeps a film unpolarised. So a stack's barriers are for the film's middle, between faces whose own can differ by 2 eV. An insulator that is grown on a sheet may meet it quite differently, and its screening of the sheet's gap isn't included.", "A stack has a gap if r²SCAN gives it over 0.3 eV at its one k-point. The others are averaged in, and the mean is unsound if they are the majority.", "By our own rule, a cell is partly crystallised if its cations' strongest Bragg peak is over half a perfect crystal's. Glassy ones have 0.15 to 0.4 of it, and some lie between.", "The hybrid's gaps of these glasses can miss those of real films by about 2 eV either way. Silica's is 9.9 eV against a measured 8.9 (Afanas'ev and Stesmans, 2000).", "The quick quench leaves defects in some films, such as molecules of water, or silicon with under four anions."], "against_photoemission": "This very pair wasn't compared. In the check's ZrO₂ on monolayer WS₂, the barrier for holes is 0.57 eV below one group's measured value. This design may miss by another amount.", "this_stack": {"electron_barrier_ev": 2.227, "hole_barrier_ev": 1.401, "r2scan_gap_at_one_k_point_ev": 2.471}, "mean_of_all_stacks": {"electron_barrier_ev": 2.061, "hole_barrier_ev": 1.567, "percent_with_a_gap": 100.0}, "partly_crystallised": false, "strongest_bragg_peak_of_the_cations": 0.281, "closest_pair_across_without_hydrogen": {"atoms": "S–O", "angstrom": 3.11}, "hydrogens_on_no_anion": 0, "oxygens_with_two_or_more_hydrogens": 2, "quench_ps": 13.8, "structure_from_learned_potential": {"lattice_angstrom": [[10.97, 0.0, 0.0], [-5.485, 9.5, 0.0], [0.0, 0.0, 25.311]], "sites_fractional": [["W", 0.1783, 0.6843, 0.0674], ["S", 0.8453, 0.3496, 0.0061], ["S", 0.8462, 0.3511, 0.1297], ["W", 0.3453, 0.0165, 0.0683], ["S", 0.0114, 0.6833, 0.0061], ["S", 0.0115, 0.6818, 0.1296], ["W", 0.1796, 0.1829, 0.0688], ["S", 0.8461, 0.8512, 0.0074], ["S", 0.8452, 0.8496, 0.1304], ["W", 0.3467, 0.5162, 0.0675], ["S", 0.0121, 0.1823, 0.0078], ["S", 0.0125, 0.1846, 0.1302], ["W", 0.5119, 0.8504, 0.0679], ["S", 0.1786, 0.5164, 0.006], ["S", 0.1807, 0.5186, 0.1276], ["W", 0.5119, 0.3498, 0.0683], ["S", 0.1784, 0.0162, 0.0068], ["S", 0.1789, 0.0155, 0.1306], ["W", 0.6789, 0.6831, 0.0684], ["S", 0.345, 0.3485, 0.0064], ["S", 0.346, 0.3511, 0.1302], ["W", 0.8452, 0.0166, 0.0691], ["S", 0.5134, 0.6842, 0.0062], ["S", 0.5121, 0.6842, 0.1295], ["W", 0.6787, 0.1841, 0.0682], ["S", 0.3457, 0.8505, 0.006], ["S", 0.3448, 0.8491, 0.1295], ["W", 0.8449, 0.5164, 0.0678], ["S", 0.5119, 0.1832, 0.0065], ["S", 0.5119, 0.1836, 0.1302], ["W", 0.0124, 0.8494, 0.0686], ["S", 0.6781, 0.5167, 0.0063], ["S", 0.679, 0.517, 0.1299], ["W", 0.0114, 0.35, 0.0678], ["S", 0.6799, 0.0171, 0.0068], ["S", 0.6779, 0.0174, 0.1301], ["O", 0.3078, 0.7208, 0.3147], ["O", 0.5942, 0.9391, 0.35], ["Zr", 0.097, 0.6461, 0.5338], ["O", 0.1419, 0.2296, 0.3566], ["O", 0.665, 0.7516, 0.5782], ["Mg", 0.4872, 0.2172, 0.3685], ["O", 0.4842, 0.8914, 0.5574], ["Zr", 0.7128, 0.6604, 0.5128], ["Mg", 0.1752, 0.4088, 0.5132], ["O", 0.5426, 0.4695, 0.7103], ["O", 0.799, 0.7938, 0.6684], ["Zr", 0.5393, 0.7304, 0.316], ["Zr", 0.7834, 0.8836, 0.4203], ["O", 0.6455, 0.4435, 0.4979], ["Zr", 0.6513, 0.5991, 0.6443], ["O", 0.9533, 0.8608, 0.4022], ["Zr", 0.0272, 0.2877, 0.3959], ["O", 0.7183, 0.0812, 0.6751], ["O", 0.3093, 0.5102, 0.7125], ["O", 0.4525, 0.6176, 0.7963], ["O", 0.1377, 0.3562, 0.7918], ["O", 0.41, 0.1515, 0.5338], ["O", 0.6403, 0.8752, 0.7524], ["Zr", 0.8172, 0.4383, 0.6089], ["O", 0.2963, 0.3131, 0.5043], ["O", 0.8164, 0.0402, 0.5766], ["Zr", 0.2551, 0.8891, 0.2983], ["Zr", 0.271, 0.0202, 0.5906], ["Mg", 0.9661, 0.721, 0.8042], ["O", 0.9159, 0.6735, 0.494], ["O", 0.0848, 0.4218, 0.239], ["O", 0.305, 0.2179, 0.6156], ["O", 0.1876, 0.6605, 0.7108], ["O", 0.6274, 0.8882, 0.2513], ["O", 0.09, 0.297, 0.6846], ["Mg", 0.0428, 0.8757, 0.4833], ["O", 0.6406, 0.6804, 0.4376], ["O", 0.7738, 0.6757, 0.7822], ["O", 0.1191, 0.9008, 0.6504], ["O", 0.9677, 0.0252, 0.7637], ["O", 0.0143, 0.2273, 0.4747], ["O", 0.8083, 0.5561, 0.681], ["Mg", 0.1121, 0.1415, 0.508], ["O", 0.4479, 0.0238, 0.2634], ["O", 0.222, 0.4607, 0.4353], ["Zr", 0.8452, 0.2001, 0.5205], ["O", 0.8133, 0.2809, 0.4424], ["O", 0.0695, 0.9888, 0.5559], ["Zr", 0.8813, 0.9078, 0.5965], ["O", 0.4868, 0.5621, 0.5165], ["O", 0.4785, 0.5887, 0.2598], ["O", 0.7324, 0.7233, 0.8923], ["Mg", 0.4725, 0.2361, 0.6773], ["O", 0.6179, 0.2569, 0.7334], ["Zr", 0.6537, 0.0895, 0.4108], ["O", 0.9363, 0.5455, 0.7648], ["O", 0.9272, 0.3921, 0.6686], ["O", 0.9896, 0.1244, 0.8848], ["Zr", 0.4579, 0.3582, 0.5582], ["O", 0.4267, 0.0572, 0.6398], ["Zr", 0.8367, 0.482, 0.458], ["Zr", 0.0332, 0.7001, 0.6886], ["O", 0.2096, 0.86, 0.527], ["Zr", 0.3823, 0.4208, 0.7685], ["O", 0.8615, 0.0845, 0.3841], ["O", 0.4344, 0.9209, 0.7486], ["O", 0.0624, 0.848, 0.7455], ["O", 0.8084, 0.252, 0.2648], ["Zr", 0.9151, 0.2029, 0.6383], ["O", 0.8513, 0.8737, 0.495], ["Zr", 0.6356, 0.072, 0.7446], ["Zr", 0.1265, 0.0457, 0.3683], ["O", 0.7459, 0.225, 0.588], ["O", 0.7042, 0.0106, 0.4721], ["O", 0.802, 0.1739, 0.7958], ["O", 0.7326, 0.7619, 0.3389], ["O", 0.4441, 0.3395, 0.408], ["O", 0.4192, 0.6156, 0.376], ["O", 0.0297, 0.2887, 0.5699], ["Zr", 0.4358, 0.7436, 0.732], ["O", 0.7815, 0.6125, 0.5839], ["O", 0.3089, 0.0672, 0.3467], ["O", 0.9026, 0.4349, 0.5336], ["O", 0.9691, 0.768, 0.8767], ["O", 0.3582, 0.7988, 0.4409], ["Zr", 0.9043, 0.7128, 0.337], ["Mg", 0.2802, 0.3611, 0.6567], ["O", 0.8087, 0.5255, 0.3835], ["Zr", 0.4536, 0.7034, 0.5776], ["Mg", 0.5837, 0.0327, 0.614], ["O", 0.1105, 0.7299, 0.3546], ["O", 0.1705, 0.0594, 0.4484], ["O", 0.4897, 0.1032, 0.4362], ["Zr", 0.0984, 0.5841, 0.2803], ["O", 0.441, 0.4991, 0.6126], ["O", 0.545, 0.4283, 0.8101], ["O", 0.2459, 0.5935, 0.5489], ["Mg", 0.8236, 0.3916, 0.328], ["Zr", 0.6316, 0.0658, 0.2837], ["O", 0.1605, 0.7594, 0.2396], ["O", 0.9842, 0.0547, 0.6531], ["O", 0.2922, 0.2185, 0.7237], ["Zr", 0.11, 0.0342, 0.7079], ["Zr", 0.0917, 0.4522, 0.7268], ["O", 0.0592, 0.9038, 0.3049], ["Mg", 0.4081, 0.9412, 0.4949], ["Zr", 0.4307, 0.4983, 0.4365], ["Mg", 0.7954, 0.8423, 0.7427], ["O", 0.0639, 0.5743, 0.4547], ["Zr", 0.972, 0.1694, 0.8126], ["Mg", 0.6197, 0.6311, 0.8315], ["O", 0.9023, 0.5662, 0.2852], ["O", 0.4796, 0.7528, 0.6543], ["O", 0.0268, 0.4401, 0.3495], ["Mg", 0.371, 0.1862, 0.4621], ["Zr", 0.2343, 0.6489, 0.3981], ["O", 0.6514, 0.2132, 0.3444], ["O", 0.6016, 0.373, 0.6186], ["O", 0.0249, 0.6316, 0.6097], ["Zr", 0.7118, 0.4646, 0.7544], ["H", 0.3963, 0.4979, 0.2553], ["H", 0.6066, 0.8512, 0.2159], ["H", 0.1186, 0.4251, 0.2036], ["H", 0.8975, 0.2876, 0.246], ["H", 0.9942, 0.1341, 0.9226], ["H", 0.8468, 0.75, 0.8885], ["H", 0.7138, 0.7349, 0.9284], ["H", 0.0409, 0.8362, 0.8992]]}, "structure_after_r2scan": {"lattice_angstrom": [[10.97, 0.0, 0.0], [-5.485, 9.5, 0.0], [0.0, 0.0, 25.311]], "sites_fractional": [["W", 0.1861, 0.7324, 0.0706], ["S", 0.852, 0.3979, 0.009], ["S", 0.8536, 0.3988, 0.1334], ["W", 0.3528, 0.0646, 0.0712], ["S", 0.0187, 0.7315, 0.0089], ["S", 0.0193, 0.7315, 0.1329], ["W", 0.1862, 0.231, 0.0709], ["S", 0.8523, 0.8979, 0.009], ["S", 0.8524, 0.8976, 0.1332], ["W", 0.3521, 0.5643, 0.0705], ["S", 0.0189, 0.231, 0.0094], ["S", 0.0187, 0.2307, 0.1325], ["W", 0.5188, 0.8983, 0.0708], ["S", 0.1857, 0.5649, 0.0085], ["S", 0.1865, 0.5668, 0.132], ["W", 0.5193, 0.3981, 0.0714], ["S", 0.1861, 0.0644, 0.0091], ["S", 0.1859, 0.0644, 0.1332], ["W", 0.6863, 0.731, 0.071], ["S", 0.3529, 0.3975, 0.0089], ["S", 0.3517, 0.398, 0.133], ["W", 0.8517, 0.0638, 0.0711], ["S", 0.5197, 0.7315, 0.0088], ["S", 0.5185, 0.7308, 0.1324], ["W", 0.6862, 0.2318, 0.0714], ["S", 0.3529, 0.8989, 0.0086], ["S", 0.352, 0.8974, 0.133], ["W", 0.8523, 0.5646, 0.0711], ["S", 0.5196, 0.2317, 0.0094], ["S", 0.5192, 0.2313, 0.1335], ["W", 0.019, 0.898, 0.0711], ["S", 0.6855, 0.5639, 0.0092], ["S", 0.6862, 0.5648, 0.1334], ["W", 0.0191, 0.3986, 0.0708], ["S", 0.6859, 0.0652, 0.0091], ["S", 0.6852, 0.0643, 0.1333], ["O", 0.3216, 0.7093, 0.314], ["O", 0.6074, 0.9216, 0.3513], ["Zr", 0.0935, 0.6336, 0.5337], ["O", 0.1244, 0.2021, 0.3579], ["O", 0.679, 0.7558, 0.5769], ["Mg", 0.4926, 0.2044, 0.3659], ["O", 0.4745, 0.8793, 0.5655], ["Zr", 0.7065, 0.6576, 0.5102], ["Mg", 0.1906, 0.4049, 0.5187], ["O", 0.53, 0.4538, 0.7079], ["O", 0.8063, 0.7816, 0.6688], ["Zr", 0.5318, 0.7079, 0.3143], ["Zr", 0.7881, 0.8522, 0.4073], ["O", 0.6256, 0.4259, 0.4905], ["Zr", 0.6364, 0.597, 0.6465], ["O", 0.9641, 0.8406, 0.3969], ["Zr", 0.0304, 0.2787, 0.4014], ["O", 0.7062, 0.064, 0.6721], ["O", 0.2963, 0.4972, 0.7102], ["O", 0.4465, 0.607, 0.7935], ["O", 0.147, 0.3489, 0.7951], ["O", 0.4141, 0.1321, 0.5341], ["O", 0.6435, 0.8665, 0.7544], ["Zr", 0.8016, 0.42, 0.6095], ["O", 0.315, 0.3101, 0.5035], ["O", 0.8417, 0.0466, 0.5737], ["Zr", 0.2642, 0.8739, 0.2949], ["Zr", 0.262, 0.0045, 0.5897], ["Mg", 0.9559, 0.6999, 0.8022], ["O", 0.9033, 0.66, 0.4952], ["O", 0.1067, 0.405, 0.24], ["O", 0.2928, 0.2006, 0.6142], ["O", 0.1688, 0.6422, 0.7044], ["O", 0.6286, 0.8673, 0.2509], ["O", 0.0744, 0.2808, 0.6928], ["Mg", 0.0395, 0.8619, 0.4811], ["O", 0.6456, 0.6513, 0.4315], ["O", 0.7652, 0.6579, 0.7811], ["O", 0.0985, 0.8854, 0.6466], ["O", 0.9686, 0.0069, 0.7662], ["O", 0.0237, 0.2262, 0.4814], ["O", 0.7893, 0.5373, 0.6787], ["Mg", 0.1252, 0.1357, 0.505], ["O", 0.4593, 0.0057, 0.2617], ["O", 0.2233, 0.4499, 0.4371], ["Zr", 0.8468, 0.2002, 0.5208], ["O", 0.8292, 0.2799, 0.437], ["O", 0.0652, 0.9763, 0.5512], ["Zr", 0.8912, 0.9074, 0.5985], ["O", 0.4863, 0.587, 0.5112], ["O", 0.469, 0.5607, 0.2597], ["O", 0.7154, 0.7123, 0.892], ["Mg", 0.4524, 0.2127, 0.6812], ["O", 0.6048, 0.2369, 0.7356], ["Zr", 0.6593, 0.0793, 0.4125], ["O", 0.9247, 0.5253, 0.7632], ["O", 0.9203, 0.386, 0.6687], ["O", 0.9495, 0.1057, 0.884], ["Zr", 0.4759, 0.3439, 0.5614], ["O", 0.4026, 0.0321, 0.6437], ["Zr", 0.8296, 0.4721, 0.4568], ["Zr", 0.0146, 0.6827, 0.6848], ["O", 0.2045, 0.8443, 0.5273], ["Zr", 0.3632, 0.4037, 0.7655], ["O", 0.8538, 0.0645, 0.3972], ["O", 0.4335, 0.9021, 0.7435], ["O", 0.0564, 0.8279, 0.7441], ["O", 0.824, 0.2305, 0.2665], ["Zr", 0.9145, 0.1967, 0.6392], ["O", 0.8411, 0.8618, 0.4849], ["Zr", 0.6347, 0.058, 0.7422], ["Zr", 0.1381, 0.0325, 0.3663], ["O", 0.7496, 0.2152, 0.5896], ["O", 0.6708, 0.0358, 0.4875], ["O", 0.827, 0.1871, 0.7822], ["O", 0.7384, 0.7409, 0.3332], ["O", 0.4336, 0.3203, 0.402], ["O", 0.422, 0.603, 0.3768], ["O", 0.0515, 0.3042, 0.5798], ["Zr", 0.4395, 0.7267, 0.7304], ["O", 0.7173, 0.5529, 0.5799], ["O", 0.3171, 0.0554, 0.3406], ["O", 0.8901, 0.4189, 0.5312], ["O", 0.9471, 0.745, 0.8752], ["O", 0.3635, 0.7938, 0.4415], ["Zr", 0.9159, 0.6947, 0.331], ["Mg", 0.2526, 0.3508, 0.6467], ["O", 0.8184, 0.5141, 0.3806], ["Zr", 0.458, 0.6951, 0.5764], ["Mg", 0.5731, 0.04, 0.6139], ["O", 0.1202, 0.7144, 0.3509], ["O", 0.1768, 0.0474, 0.4464], ["O", 0.4926, 0.0989, 0.4317], ["Zr", 0.1122, 0.5649, 0.2798], ["O", 0.4323, 0.4786, 0.6063], ["O", 0.53, 0.4137, 0.8075], ["O", 0.2458, 0.5897, 0.5523], ["Mg", 0.8353, 0.3747, 0.3291], ["Zr", 0.6416, 0.0487, 0.285], ["O", 0.1721, 0.7375, 0.2373], ["O", 0.9824, 0.0486, 0.6563], ["O", 0.2847, 0.1962, 0.7273], ["Zr", 0.1062, 0.0169, 0.7088], ["Zr", 0.0717, 0.4411, 0.7294], ["O", 0.0696, 0.8874, 0.3009], ["Mg", 0.426, 0.9425, 0.4967], ["Zr", 0.4347, 0.4815, 0.4364], ["Mg", 0.7952, 0.8295, 0.7435], ["O", 0.0644, 0.5728, 0.4549], ["Zr", 0.9767, 0.1621, 0.8096], ["Mg", 0.6091, 0.6156, 0.8299], ["O", 0.9146, 0.544, 0.2822], ["O", 0.5094, 0.7144, 0.6567], ["O", 0.0397, 0.4285, 0.3504], ["Mg", 0.3825, 0.1811, 0.4617], ["Zr", 0.2398, 0.6396, 0.4001], ["O", 0.6581, 0.1966, 0.3433], ["O", 0.5843, 0.3194, 0.6215], ["O", 0.9972, 0.6205, 0.6053], ["Zr", 0.6942, 0.4453, 0.7528], ["H", 0.3896, 0.4667, 0.2584], ["H", 0.5955, 0.8297, 0.2159], ["H", 0.1494, 0.3908, 0.2094], ["H", 0.913, 0.263, 0.2482], ["H", 0.9665, 0.1433, 0.9193], ["H", 0.8406, 0.7363, 0.8858], ["H", 0.7159, 0.7905, 0.9093], ["H", 0.0109, 0.7849, 0.9044]]}, "definitions": "The barrier for holes is the channel's valence edge less the insulator's, and that for electrons is the insulator's conduction edge less the channel's. By our own rule, the glass's valence edge passes over one filled level for every 20 anions, which in oxides usually puts it 0.2 to 0.7 eV under the highest, and with nitrogen can put it further. Its conduction edge passes over up to as many empty levels that are spread over fewer than ten atoms.", "run_times": ["r²SCAN and HSE06 on the channel in our DFT code, 2 runs (3 to 12 atoms): 22 to 28 s each on 16 vCPUs (AMD EPYC, Intel Xeon).", "melt, quench and vibrations of the glass with PET-MAD, 6 runs (108 atoms): 1,157 to 1,258 s each on 4 vCPUs (Intel Xeon).", "r²SCAN relaxation of the glass in our DFT code, 6 runs (108 atoms): 94 to 515 s each on 16 vCPUs (AMD EPYC, Intel Xeon).", "levels of the glass in our DFT code, once with HSE06 and twice with dielectric-dependent PBE0, 6 runs (108 atoms): 250 to 481 s each on 16 vCPUs (AMD EPYC).", "melt and quench of the film with PET-MAD, 16 runs (128 atoms): 1,158 to 2,817 s each on 4 vCPUs (AMD EPYC, Intel Xeon).", "relaxation of the sheet on the film with PET-MAD and D3, 16 runs (164 atoms): 491 to 962 s each on 4 vCPUs (AMD EPYC).", "r²SCAN+rVV10 relaxation of the stack in our DFT code, 16 runs (164 atoms): 63 to 122 s each on 16 vCPUs (AMD EPYC)."]}